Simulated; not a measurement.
{"property": "formation energy and charge levels of a defect in a 2D semiconductor or insulator", "host": "monolayer phosphorene (black phosphorus)", "formula": "P", "defect": "the atoms of CH on a site of P", "symbol": "CH_P", "series": ["Groups on a site of P, in monolayer phosphorene, with what is put in changing", "Monolayers with CH on the site of an atom, with the host changing"], "method": "Plane-wave PAW DFT in our DFT code, on a free-standing monolayer that repeats only in its plane, with no symmetry and no vibrations. r²SCAN+rVV10 made 87 rough relaxations in a cell of 48 sites at one k-point, from different sites, remade bonds, random moves and net spins, and from the lowest neutral shapes among 120 relaxations in the learned potential PET-MAD and in another. r²SCAN+rVV10 relaxed the lowest few at each charge in the main cell of 144 sites at Γ, and HSE06, which has no dispersion here, relaxed the lowest few of those, and each charge's shape at the next. r²SCAN+rVV10 also tried HSE06's lowest. rev-vdW-DF2 relaxed only r²SCAN+rVV10's lowest, or failing that HSE06's. Each of these three functionals has its own lattice, which is held. Forces were brought under 0.025 eV/Å. The charges from −2 to +2 were tried. The screened hybrid is a single point on HSE06's structure. It is r²SCAN with a share of exact exchange that follows the sheet's calculated screening, from 7% at short range to 100% at long range. Spin–orbit coupling is only in the values that name it, which are single points with any moment along the normal. Each listed charge's lowest state in the main cell was tested by our DFT code's search for lower electronic states. A charged cell is corrected to a lone defect by our own form of the dielectric-slab correction (after Komsa and others, Phys. Rev. X 4, 031044), with r²SCAN+rVV10's static polarisabilities and the far atoms' potentials.", "lab_check_and_known_error": "This kind missed its lab check for levels, sites and ionisation energies, and passed it for the type of doping. The levels were measured by tunnelling in Mo and W dichalcogenides on substrates, while these sheets are free, and are themselves uncertain by 0.1 to 0.35 eV. With spin–orbit shifts added, HSE06's one-electron levels missed 21 measured depths by 0.30 eV on average (14% of the gap, against a mark of 10%), mostly by being shallower, and ordered 87% of clearly different pairs rightly. Its charge transition levels missed 12 by 0.29 eV (15%), the screened hybrid's by 0.27 (14%), and both ordered only 55% rightly. HSE06 had the measured type of doping in 24 of 26 cases, and the site, shape or spin in 10 of 14, some of them measured on thicker crystals, and two hosts' ionisation energies missed by 3% on average. Before doubtful measurements were set aside those were 25 of 29, 10 of 15 and, for three hosts, 6%. No formation energy was checked against a measurement. In r²SCAN+rVV10, and mostly in Mo and W dichalcogenides, a cell about twice as large moved formation energies and levels by 0.02 eV on average (under 1% of the mean energy or gap), though a shallow carrier's can move by 0.2. In that functional VASP repeated 49 formation energies to 0.02 eV on average (0.7% of their mean size), and 99 levels to under 0.01 eV (0.3% of the gap). In 59 cases from across this kind, a search with three times the starts found an HSE06 state that was over 0.1 eV lower (4% of a typical gap) at 10 of 195 charges, by up to 0.85 eV, though at none in a Mo or W dichalcogenide.", "definitions": "A defect counts as named while its guests stay near their sites and no other atom leaves its own by most of a bond. Other defects of the same atoms, such as swaps, weren't searched in full. Charge transition levels are thermodynamic, between the lowest shapes and spins found at each charge, and include the weakly screened energy of charging a sheet in vacuum. Of the band gaps, only the screened hybrid's and G₀W₀'s have that energy too, so a level just beyond another method's edge (a negative depth) can be inside a free sheet's gap. The screened hybrid's depths can be a few tenths of an eV too large, as its gap is mostly wider than G₀W₀'s and lacks spin–orbit coupling. A substrate or a dielectric would narrow the gap, and make donors and acceptors shallower. A carrier spreads over the cell if its mean weight on the outer half of the atoms is over 60% of that on all. A charge that is only such a carrier isn't counted, and a method that doesn't hold a charge has no value for its levels. A defect that is positive at mid-gap acts as a donor, and one that is negative as an acceptor, while a neutral one may still be a deep trap. There two charges are given where a level lies within 0.1 eV, and a neutral defect's spread carrier counts as given up. The screening length is 2π times the in-plane polarisability. One-electron levels are Kohn–Sham eigenvalues above that method's valence band, aligned by the far atoms with no charge correction. They're among the ten bands on either side of the last filled one, less those that spread over the cell. Without spin or spin–orbit coupling each holds two electrons. HSE06's solid reservoirs have r²SCAN+rVV10's cells, which are scaled to its own minimum unless they hold layers, chains or molecules. In a limit that is rich in one of the host's elements, the monolayer sets the other's, and no further compound is considered. A method in which the monolayer is unstable against its elements has no such limits. Heights count from the bent sheet, and nearest atoms are in Å from the defect's middle, with z along the normal. Moments are Hirshfeld's. A small v is a vacancy.", "notes": ["At the charge +2, r²SCAN+rVV10 didn't hold a further hole at the defect.", "At the charge +1, r²SCAN+rVV10 didn't hold a further hole at the defect.", "At the charge -1, r²SCAN+rVV10 didn't hold a further electron at the defect.", "At the charge -2, r²SCAN+rVV10 didn't hold a further electron at the defect."], "host_values": {"lattice_constants_Å": {"HSE06": [3.284, 4.583], "r²SCAN+rVV10": [3.288, 4.587], "rev-vdW-DF2": [3.309, 4.541]}, "bonds_in_HSE06_Å": {"P–P": [2.2, 2.23]}, "band_gap_eV": {"HSE06": 1.6, "screened hybrid": 2.15, "r²SCAN+rVV10": 1.03, "rev-vdW-DF2": 0.78, "r²SCAN+rVV10 with spin–orbit coupling": 1.03, "G₀W₀ from r²SCAN, on HSE06's structure": 2.18}, "valence_band_from_the_vacuum_eV": {"HSE06": -5.46, "screened hybrid": -5.76, "r²SCAN+rVV10": -5.2, "rev-vdW-DF2": -5.16, "r²SCAN+rVV10 with spin–orbit coupling": -5.2}, "static_screening_length_in_r²SCAN+rVV10_Å": 32.4}, "formation_energy_when_neutral_eV": {"from graphite, H₂ gas and black P": {"HSE06": 0.54, "r²SCAN+rVV10": 0.53, "rev-vdW-DF2": 0.56}, "with P from the monolayer itself": {"HSE06": 0.55, "r²SCAN+rVV10": 0.63, "rev-vdW-DF2": 0.66}}, "charge_with_the_Fermi_level_at_mid_gap": {"HSE06": "0", "screened hybrid": "0", "r²SCAN+rVV10": "0", "rev-vdW-DF2": "0"}, "charges_stable_within_the_gap": {"HSE06": [0], "screened hybrid": [0]}, "charge_transition_levels": [], "agreement_of_the_methods": "HSE06, r²SCAN+rVV10 and rev-vdW-DF2 agree on the sign of the formation energy from the elements, and span 0.03 eV, or 5% of the largest. HSE06, screened hybrid, r²SCAN+rVV10 and rev-vdW-DF2 agree on its charge at mid-gap.", "states": [{"charge": 0, "method": "HSE06", "net_spin_μB": 0, "structure": "One C lies 0.37 Å inwards and 0.23 Å sideways from a site of P, with 1 H at 1.10 Å and 3 P at 1.87 and 1.90 (×2) Å. One H lies 0.49 Å outwards and 0.43 Å sideways from a site of P, with 1 C at 1.10 Å.", "Bader_charges_e": ["C -1.34", "H +0.08"], "one_electron_levels_in_the_gap_eV": {"HSE06": [], "r²SCAN+rVV10 with spin–orbit coupling": []}, "nearest_atoms": ["C 0.00 0.33 0.59", "H 0.00 -0.33 1.46", "P 0.00 -0.62 -1.03", "P 1.49 1.48 0.86", "P -1.48 1.48 0.86", "P -1.63 -2.98 1.01", "P 1.63 -2.98 1.01", "P 1.62 2.40 -1.18", "P -1.62 2.40 -1.18", "P -3.21 0.08 0.93", "P 3.21 0.08 0.93", "P -1.59 -2.14 -1.06", "P 1.60 -2.14 -1.06"]}], "lowest_neutral_shapes_of_the_search": [{"method": "r²SCAN+rVV10, roughly, in the small cell", "above_the_lowest_eV": 0.0, "net_spin_μB": 0, "structure": "One C lies 0.37 Å inwards and 0.25 Å sideways from a site of P, with 1 H at 1.10 Å and 3 P at 1.90 Å. One H lies 0.49 Å outwards and 0.43 Å sideways from a site of P, with 1 C at 1.10 Å."}, {"method": "r²SCAN+rVV10, roughly, in the small cell", "above_the_lowest_eV": 0.67, "net_spin_μB": 0, "structure": "One P lies 0.30 Å inwards and 0.85 Å sideways from a site of P, with 1 C at 1.83 Å and 2 P at 2.23 Å. From it, that site's other neighbours are 1 P at 2.88 Å. One C lies 0.70 Å inwards and 0.97 Å sideways from a site of P, with 1 H at 1.10 Å and 3 P at 1.83 and 1.90 (×2) Å. From it, that site's other neighbours are 1 P at 3.05 Å. One H lies 0.23 Å outwards and 1.03 Å sideways from a site of P, with 1 C at 1.10 Å. Those two sites are 2.25 Å apart. The sheet bends by 0.3 Å across the cell."}, {"method": "r²SCAN+rVV10, roughly, in the small cell", "above_the_lowest_eV": 0.7, "net_spin_μB": 0, "structure": "One P lies 0.23 Å inwards and 0.98 Å sideways from a site of P, with 1 C at 1.90 Å and 2 P at 2.17 and 2.25 Å. From it, that site's other neighbours are 1 P at 3.06 Å. One C lies 0.90 Å inwards and 0.36 Å sideways from a site of P, with 1 H at 1.10 Å and 3 P at 1.85, 1.88 and 1.90 Å. From it, that site's other neighbours are 1 P at 3.06 Å. One H lies 0.34 Å sideways from a site of P, with 1 C at 1.10 Å. Those two sites are 3.52 Å apart. Of the host's atoms, these have drawn together: P–P from 3.51 to 2.23 Å. The sheet bends by 0.4 Å across the cell."}, {"method": "r²SCAN+rVV10, roughly, in the small cell", "above_the_lowest_eV": 1.12, "net_spin_μB": 0, "structure": "One C lies 0.57 Å inwards and 0.27 Å sideways from a site of P, with 3 P at 1.73, 1.80 and 1.83 Å. One H lies 0.83 Å beyond the sheet's outer plane of atoms, leaning from its nearest atom, with 1 P at 1.41 Å. Around a taken site of P, P–P has closed from 3.29 to 2.87 Å and P–P has closed from 3.51 to 2.99 Å."}], "run_times": ["r²SCAN+rVV10 single point in our DFT code (48 atoms): 12 s on 4 vCPUs (AMD EPYC).", "r²SCAN+rVV10 rough relaxations of the search, up to eight in turn, in our DFT code, 14 runs (49 atoms): 53 to 1,185 s each on 4 vCPUs (AMD EPYC, Intel Xeon).", "relaxations with a learned potential, and not DFT (49 atoms): 8 s on one shared H100.", "relaxations with the learned potential PET-MAD, and not DFT (49 atoms): 146 s on 16 vCPUs (AMD EPYC).", "r²SCAN+rVV10 single point in our DFT code, 3 runs (144 to 145 atoms): 41 to 92 s each on 16 vCPUs (AMD EPYC, Intel Xeon).", "r²SCAN+rVV10 relaxation in our DFT code, 13 runs (145 atoms): 88 to 620 s each on 16 vCPUs (AMD EPYC, Intel Xeon).", "HSE06 single point in our DFT code (144 atoms): 12 s on one H200.", "HSE06 relaxation in our DFT code (145 atoms): 167 s on 16 vCPUs (AMD EPYC).", "HSE06 search for a lower electronic state in our DFT code, in which at least one calculation stopped for want of memory (145 atoms): 928 s on 16 vCPUs (AMD EPYC).", "HSE06 search for a lower electronic state in our DFT code (145 atoms): 46 s on one H200.", "r²SCAN+rVV10 search for a lower electronic state in our DFT code (145 atoms): 128 s on 16 vCPUs (AMD EPYC).", "screened hybrid single point in our DFT code (144 atoms): 36 s on one H200.", "screened hybrid single point with a search for a lower electronic state in our DFT code (145 atoms): 47 s on one H200.", "rev-vdW-DF2 single point in our DFT code (144 atoms): 42 s on 16 vCPUs (AMD EPYC).", "rev-vdW-DF2 relaxation with a search for a lower electronic state in our DFT code (145 atoms): 72 s on 16 vCPUs (AMD EPYC).", "r²SCAN+rVV10 spin–orbit single point in our DFT code (144 atoms): 17 s on one H200.", "r²SCAN+rVV10 spin–orbit single point with a search for a lower electronic state in our DFT code (145 atoms): 13 s on one H200."]}